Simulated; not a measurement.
{"material": "amorphous Y₆₄Hf₃₆ oxide", "nominal_atomic_percent": {"Hf": 13.43, "O": 62.69, "Y": 23.88}, "how_its_cells_were_made": "The learned potential PET-MAD-S 1.6 cooled 6 melts of about 100 atoms (starting temperature 4200 to 4500 K) at 97 to 880 K/ps, with its pressure corrected to DFT's, to 45% of their starting temperature, and then to 300 K in a few ps. VASP, in r²SCAN+rVV10 without spin, then relaxed each glass's atoms and volume at 0 K. Springs kept the hot anions from pairing. So fast a quench leaves more disorder than a real glass has, and the composition may really crystallise or unmix.", "cell": "Number 1 of 6. One cell's values scatter about the glass's.", "atoms_in_the_cell": {"Hf": 13, "O": 62, "Y": 24}, "structure": {"method": "A learned potential's quench, last relaxed in r²SCAN+rVV10 by our DFT code.", "cubic_cell_side_angstrom": 11.16, "positions_angstrom": {"Hf": [[4.54, 6.37, 10.12], [7.59, 2.62, 2.33], [3.77, 9.2, 8.21], [3.14, 3.32, 4.75], [5.32, 8.27, 3.61], [7.39, 8.02, 9.36], [3.58, 3.16, 8.41], [1.24, 4.74, 11.0], [5.18, 9.41, 0.14], [1.01, 8.27, 9.31], [6.24, 3.41, 9.71], [10.88, 3.71, 5.57], [1.23, 9.93, 4.94]], "O": [[10.88, 10.45, 6.29], [10.22, 2.07, 6.5], [7.12, 1.72, 10.27], [2.88, 7.27, 8.65], [4.96, 4.93, 8.7], [7.09, 9.83, 10.58], [9.26, 6.67, 2.43], [4.12, 2.64, 10.4], [8.05, 3.99, 9.22], [7.75, 9.53, 7.98], [11.06, 10.83, 3.65], [2.07, 10.01, 9.15], [6.24, 4.02, 2.38], [2.55, 9.79, 6.56], [0.86, 8.8, 0.24], [6.06, 7.41, 11.04], [1.23, 0.65, 0.64], [8.53, 6.73, 10.58], [3.2, 6.82, 5.96], [0.44, 6.46, 10.06], [10.49, 0.98, 9.46], [3.52, 7.86, 2.99], [8.22, 10.38, 3.81], [7.54, 0.69, 6.48], [0.75, 8.21, 4.1], [5.15, 10.31, 7.18], [7.98, 2.38, 4.22], [3.67, 8.21, 10.79], [9.67, 4.94, 4.61], [3.29, 2.26, 2.81], [2.61, 10.99, 3.99], [1.43, 4.68, 5.09], [5.9, 9.44, 2.04], [4.68, 10.49, 9.61], [6.68, 4.87, 5.91], [9.13, 1.17, 1.19], [5.19, 10.17, 4.5], [2.67, 1.41, 8.17], [3.55, 4.86, 3.46], [3.6, 4.14, 6.61], [6.56, 6.85, 2.99], [8.39, 6.98, 7.95], [3.87, 10.72, 0.96], [8.74, 3.98, 1.31], [9.52, 9.35, 1.33], [2.14, 4.33, 9.15], [1.2, 3.53, 1.42], [0.72, 6.15, 1.55], [0.39, 7.55, 7.51], [10.77, 2.63, 3.72], [1.85, 1.97, 5.53], [3.16, 5.67, 0.33], [6.05, 7.7, 5.43], [10.3, 9.04, 9.45], [5.58, 2.35, 8.03], [10.62, 4.12, 10.43], [4.78, 2.07, 5.03], [8.8, 8.2, 5.31], [10.97, 4.69, 7.32], [5.71, 4.83, 11.12], [5.46, 7.71, 8.55], [6.34, 1.15, 1.95]], "Y": [[6.63, 0.19, 8.67], [7.87, 6.26, 4.73], [10.73, 10.67, 11.11], [4.17, 3.93, 1.57], [9.8, 8.79, 3.47], [1.18, 1.45, 2.65], [7.29, 5.85, 1.22], [2.34, 7.65, 1.2], [6.65, 2.68, 5.97], [9.73, 8.68, 7.25], [2.23, 6.48, 4.17], [9.65, 5.45, 8.89], [7.77, 10.64, 1.59], [9.48, 0.84, 4.81], [0.49, 0.92, 7.63], [3.77, 0.35, 5.97], [1.75, 5.75, 7.36], [9.26, 2.47, 10.54], [6.98, 9.81, 5.78], [4.54, 0.36, 2.85], [10.23, 7.42, 0.54], [2.95, 0.61, 10.45], [5.12, 6.11, 6.74], [10.49, 4.59, 2.51]]}}, "density": {"method": "The volume that VASP's r²SCAN+rVV10 gave after the learned potential's quench.", "known_error": "It was 4% from the measured density (root mean square) in 45 oxide glasses and dense films.", "g_per_cm3": 6.51}, "thermal_conductivity": {"method": "Calculated by the harmonic theory of Allen and Feldman, in r²SCAN+rVV10 without spin, by our plane-wave PAW DFT code. That relaxed the cell's atoms again at its volume, to 0.003 eV/Å, and found its force constants by perturbation theory, at 500 eV and Γ. They were interpolated to 4×4×4 wavevectors, with the long-ranged forces of the Born charges. A mode's diffusivity sums its couplings to the others by the heat flux, and we gave that sum's delta function a Gaussian's standard deviation of 1 meV, which is four spacings of the lower half of the modes. The modes have Bose–Einstein statistics, and the structure is frozen at every temperature. Anharmonicity, the long free paths of sound waves, any electrons' heat and a film's interfaces are left out.", "known_error": "It usually reads low, and it failed its check on films. For about 55 bulk oxide glasses at room temperature, it gave a median 0.8 of the measured value, and 0.65 to 1.1 for eight in ten. About a quarter of those were measured as diffusivities, which we multiplied by our own heat capacities. For 19 oxide and nitride films the median was 0.8 too, but that range was 0.5 to 1.6, and it predicted the changes between one laboratory's films no better than assuming none. In–Zn and In–Ga–Zn oxides read 0.45 to 0.75, and no oxide of Hf or Zr could be checked. Other temperatures are nearly unchecked, and the cold values can be much lower still, as Si₃N₄'s was at 100 K.", "at_300_k_w_per_m_k": 0.856, "along_x_y_and_z_at_300_k_w_per_m_k": [0.889, 0.852, 0.827], "by_temperature_w_per_m_k": {"100 K": 0.464, "150 K": 0.624, "200 K": 0.732, "250 K": 0.806, "300 K": 0.856, "400 K": 0.916, "500 K": 0.948, "600 K": 0.967}}, "dielectric_response": {"method": "Perturbation theory in r²SCAN+rVV10 by our DFT code, on a shifted 2×2×2 mesh, with the ions' part from the harmonic modes at Γ. One soft mode can dominate that part in a cell.", "known_error": "These weren't themselves checked against measurements. In 356 oxide cells both constants were a median 2% above those of a method in VASP, whose static constant erred by about 25% against measured oxides. That one was 1.6 to 1.8 times too high for five of nine films with much La or Zr, and only 0.4 to 0.6 of the four highest measured constants, those of Nb₂O₅, SrTa₂O₆, LaLuO₃ and a bismuth borate.", "electronic_dielectric_constant": 3.96, "static_dielectric_constant": 21.0, "mean_born_charges_e": {"Hf": 4.58, "O": -2.42, "Y": 3.77}}, "notes_on_the_results": {"remarks": ["2 of the 6 melts showed Bragg peaks at first, and ended amorphous only when cooled again, faster."]}, "run_times": ["r²SCAN+rVV10 relaxation, perturbation theory with a field and Allen–Feldman sums in our DFT code (99 atoms): 715 s on 16 vCPUs (AMD EPYC)."]}